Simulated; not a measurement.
{"formula": "Ba2CdZnSb2F2", "space_group": "P-4m2", "property": "effective masses", "method": {"name": "r²SCAN+rVV10 without spin–orbit coupling or phonons, as the bare bands' conductivity masses, averaged over each edge's carriers at 300 K", "program": "The DFT code and BoltzTraP2 26.3.1"}, "notes": ["A carrier's mass is the harmonic mean over directions.", "The distance to the next band is the least at one k-point, among the states within 0.1 eV of the edge.", "Spin–orbit coupling on its heavy atoms can change the masses markedly.", "Spin–orbit coupling splits a degenerate valence top, and can make the holes' density-of-states mass lighter.", "Values are capped at 50 mₑ. A heavier mass is only rough, and the interpolation's noise can make it far too light.", "The remaining notes are on the crystal's structure and ground state.", "With spin–orbit coupling a gap in r²SCAN+rVV10 is usually too narrow, so it needn't be nearer the real one than the gap without."], "caution": "Some of these results are doubtful; see the notes after them.", "values": {"electron_mass_mₑ": 0.19, "electron_masses_by_direction_mₑ": {"in the ab plane": 0.13, "along c": 4.2}, "electron_density_of_states_mass_mₑ": 0.36, "effective_density_of_conduction_states_at_300_K_per_cm3": 5.4e+18, "conduction_bottom_at": "Γ", "distance_to_the_next_conduction_band_eV": 1.53, "hole_mass_mₑ": 0.44, "hole_masses_by_direction_mₑ": {"in the ab plane": 0.3, "along c": "over 50"}, "hole_density_of_states_mass_mₑ": 2.3, "effective_density_of_valence_states_at_300_K_per_cm3": 8.9e+19, "valence_top_at": "Γ", "distance_to_the_next_valence_band_eV": 0.0}, "structure": {"cell": {"a": 4.517, "c": 9.668}, "sites": [["Ba", "2g", 0, 0.5, 0.3555], ["Cd", "1a", 0, 0, 0], ["Zn", "1b", 0.5, 0.5, 0], ["Sb", "2g", 0, 0.5, 0.8218], ["F", "1c", 0.5, 0.5, 0.5], ["F", "1d", 0, 0, 0.5]], "relaxed_in": "r²SCAN+rVV10", "starting_structure": "a calculated one from the Open Quantum Materials Database"}, "ground_state": {"method": "r²SCAN+rVV10", "program": "dft", "energy_above_hull_meV_per_atom": 15, "magnetic_order": "none"}, "notes_on_the_results": {"notes": ["Holes, whose edge lies at Γ: 0.30 mₑ in the ab plane and 56 along c, with a harmonic mean of 0.44. Their density-of-states mass, with all bands and valleys, is 2.33 mₑ. Two bands meet at the edge, to within 5 meV.", "Spin–orbit coupling may invert these bands, which would make these masses false.", "The gap of these bands, 0.13 eV, is well under HSE06's with spin–orbit coupling, 0.24, so a light band's mass is probably too light.", "The remaining notes are on the crystal's structure and ground state.", "In r²SCAN+rVV10, a gap as narrow as this crystal's is often half the real one, or less."], "on_the_method": {"known_error": "Spin–orbit coupling takes much of this crystal's gap, so these masses can be far off, which our tests don't cover."}}, "run_times": {"this_property": ["r²SCAN+rVV10 single point with band energies, 2 runs (8 atoms, 128 k-points): 16 s (bands at 1 k-point) and 22 s (bands at 40 k-points) on 4 vCPUs (Intel Xeon).", "r²SCAN+rVV10 single point with band energies, 5 runs (8 atoms, 128 k-points): from 9 s to 17 s (both of those: bands at 320 k-points) on 16 vCPUs, summing to 60 s.", "BoltzTraP2, band interpolation and Boltzmann transport (8 atoms, 3 bands, 626 irreducible k-points): 12 s on 4 vCPUs (AMD EPYC).", "Together these used 19 vCPU-minutes."]}}